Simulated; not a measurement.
{"material": "AlN with B on 8.33% of the cation sites, as a (0001) film at +3% biaxial strain", "wanted": "its permittivity, stiffness and piezoelectric constants", "series": ["AlN with 4 X on cation sites, in a cell of 48 formula units, as a film at +3% strain: the element X changes", "AlN with n B on cation sites, in a cell of 48 formula units, as a film at +3% strain: the number n changes", "AlN with 4 B on cation sites, in a cell of 48 formula units, as a film: the strain changes", "Wurtzites with 4 B on cation sites, in a cell of 48 formula units, as a film at +3% strain: the host changes"], "method": "Plane-wave PAW DFT in our DFT code, at 0 K, in a neutral periodic cell of 48 formula units, Al44B4N48, with a smooth cutoff centred at 570 eV (510 in HSE06). Structures were searched with the learned potential PET-MAD, and relaxed on the forces of r²SCAN+rVV10. The cations are in one fixed quasi-random arrangement. The film is a bulk cell with no surfaces, whose plane is held at this strain from the same composition's stress-free wurtzite phase (positive is tensile). Its height is free. Values in r²SCAN, PBEsol and LDA are each relaxed again in that functional, on its own lattice. Gaps are between the last filled and the first empty level on four k-points that include Γ, after a search for lower electronic states, and HSE06's are on the r²SCAN+rVV10 structures. Optical permittivities and Born charges are by perturbation theory, on k-points that our DFT code refines. The ions' harmonic response, the stiffness and the Berry phases are by finite differences on the k-point (¼, ¼, ¼).", "definitions": "Permittivities are relative and at fixed strain, stiffnesses are at fixed field, and piezoelectric constants are the proper ones. All are those of one domain, with no part from moving walls, hopping defects or a change of phase. Axis 3 is c, from a cation to the anion that it bonds along c, and the tensors are averaged about it. d33f = e33/C33 and e31f = e31 − e33·C13/C33 are a clamped film's, kt² = e33²/(e33² + ε₀·ε33·C33), and the sound speed is the longitudinal one at open circuit. Stiffnesses are the slopes of the stress in the strained state, and C13 is that of σ3. The effective polar frequency is that at which one vibration with all the Born charges' strength would give the ions' part of the permittivity. The shifts are means along axis 3, for a field or a strain along it, and linearity is tested only there. Coordinations are Hoppe's effective ones.", "known_errors": ["Mean errors of r²SCAN+rVV10 against measurements at room temperature, with marks that were set beforehand: undoped wurtzites' stiffness, 5% on 15 values (mark 10%); undoped wurtzites' piezoelectric constants, 17% on 6 values (mark 20%); undoped wurtzites' static permittivity, 8% on 5 values (mark 15%); AlScN's stiffness, 5% on 14 values (mark 10%) and 8% on 6 changes with doping (mark 50%); AlScN's piezoelectric constants e, 10% on 11 values (mark 20%) and 22% on 2 changes with doping (mark 50%); AlScN's piezoelectric constants d, 13% on 7 values (mark 30%); d33 in wurtzite alloys other than AlScN, 57% on 4 values (mark 30%), which misses; their gain in d33, 37% on 6 changes with doping (mark 50%); AlN alloys' coupling, 36% on 7 values (mark 30%) and 65% on 2 changes with doping (mark 50%), which misses; AlN alloys' sound speed, 6% on 5 values (mark 7%) and 20% on 3 changes with doping (mark 50%); AlN alloys' static permittivity, 19% on 8 values (mark 20%); wurtzites' optical permittivity, 12% on 11 values (mark 10%) and 37% on 5 changes with doping (mark 50%), which misses.", "For AlN and its alloys alone, the sizes were off by these amounts: static permittivity −35 to +15% (9 values); constants e −13 to +24% (14 values); constants d −22 to +28% (9 values); coupling −4 to +94% (7 values); stiffness −16 to +14% (19 values); optical permittivity −6 to −3% (3 values).", "Most alloys' measured values are films' or resonators', and laboratories differ by up to about half, so that error may not all be the method's. Strained films, GaN's piezoelectric constants and hosts other than AlN, GaN and ZnO weren't checked against measurements.", "Against denser k-meshes, in three alloys, the semilocal permittivities, stiffnesses and e33 moved by 0.2% at most, and the shears' e by under 2%.", "In 8 polar cells VASP, along our DFT code's patterns of shifts, differed on average by 12.6% in the ions' part of ε33, 1.2% in e33 and 0.3% in C33.", "In 12 nitride alloys, the standard deviation between two or three quasi-random arrangements was 0 to 8% in e33, 1 to 12% in d33f and 0 to 5% in ε33."], "phases": {"wurtzite": {"static_permittivity_33": {"r²SCAN+rVV10": 10.14, "r²SCAN": 10.15, "PBEsol": 10.89, "LDA": 10.59}, "static_permittivity_11": {"r²SCAN+rVV10": 9.05, "r²SCAN": 9.13, "PBEsol": 9.38, "LDA": 9.1}, "optical_permittivity_33": {"r²SCAN+rVV10": 4.48, "r²SCAN": 4.46, "PBEsol": 4.89, "LDA": 4.77}, "optical_permittivity_11": {"r²SCAN+rVV10": 4.37, "r²SCAN": 4.35, "PBEsol": 4.73, "LDA": 4.63}, "e33_C_per_m2": {"r²SCAN+rVV10": 2.15, "r²SCAN": 2.09, "PBEsol": 2.28, "LDA": 2.35}, "e31_C_per_m2": {"r²SCAN+rVV10": -0.38, "r²SCAN": -0.35, "PBEsol": -0.46, "LDA": -0.49}, "e15_C_per_m2": {"r²SCAN+rVV10": 0.04, "r²SCAN": 0.07, "PBEsol": -0.05, "LDA": -0.07}, "d33f_pm_per_V": {"r²SCAN+rVV10": 7.0, "r²SCAN": 6.78, "PBEsol": 8.21, "LDA": 8.11}, "e31f_C_per_m2": {"r²SCAN+rVV10": -1.15, "r²SCAN": -1.08, "PBEsol": -1.36, "LDA": -1.43}, "thickness_coupling_kt2_percent": {"r²SCAN+rVV10": 14.3, "r²SCAN": 13.6, "PBEsol": 16.3, "LDA": 16.9}, "C33_GPa": {"r²SCAN+rVV10": 307, "r²SCAN": 308, "PBEsol": 278, "LDA": 290}, "C11_GPa": {"r²SCAN+rVV10": 360, "r²SCAN": 358, "PBEsol": 338, "LDA": 355}, "C12_GPa": {"r²SCAN+rVV10": 101, "r²SCAN": 98, "PBEsol": 99, "LDA": 105}, "C13_GPa": {"r²SCAN+rVV10": 110, "r²SCAN": 108, "PBEsol": 110, "LDA": 116}, "C44_GPa": {"r²SCAN+rVV10": 135, "r²SCAN": 135, "PBEsol": 126, "LDA": 131}, "sound_speed_along_c_km_per_s": {"r²SCAN+rVV10": 10.62, "r²SCAN": 10.62, "PBEsol": 10.26, "LDA": 10.39}, "gap_eV": {"r²SCAN+rVV10": 4.35, "r²SCAN": 4.37, "PBEsol": 3.6, "LDA": 3.88, "HSE06": 5.1}, "lattice_constants_A": {"r²SCAN+rVV10": [3.153, 4.816], "r²SCAN": [3.157, 4.823], "PBEsol": [3.162, 4.815], "LDA": [3.137, 4.777]}, "what_explains_them_in_r²SCAN+rVV10": {"c_over_a": 1.527, "mean_u": 0.3895, "least_and_most_buckling_of_a_column_A": [0.48, 0.68], "volume_per_cation_site_A3": 20.73, "density_g_per_cm3": 3.175, "by_element": {"Al": {"coordination": 4.0, "bond_A": 1.911, "bader_charge_e": 2.5, "born_charge_11_33_e": [2.54, 2.75], "shift_against_N_pm_per_MV_per_cm": 0.24, "shift_against_N_pm_per_percent_of_strain": 1.23}, "B": {"coordination": 3.9, "bond_A": 1.679, "bader_charge_e": 2.16, "born_charge_11_33_e": [2.43, 2.3], "shift_against_N_pm_per_MV_per_cm": 0.2, "shift_against_N_pm_per_percent_of_strain": 0.09}, "N": {"coordination": 3.8, "bond_A": 1.877, "bader_charge_e": -2.47, "born_charge_11_33_e": [-2.53, -2.72]}}, "mean_stress_in_the_plane_GPa": 13.2, "effective_polar_frequency_11_33_per_cm": [606, 589], "ions'_part_of_the_permittivity_33": {"linear": 5.67, "between fields of ±1 MV/cm": 5.66}, "with_the_ions_clamped": {"e33_C_per_m2": -0.29, "C33_GPa": 438}, "ions'_part_of_e33_C_per_m2": {"linear": 2.43, "between strains of ±0.5%": 2.43}}}}, "changes": {"from": "AlN with B on 8.33% of the cation sites, as a (0001) film at 0% biaxial strain", "the wurtzite phase's static permittivity along c": {"r²SCAN+rVV10": 0.53, "r²SCAN": 0.5, "PBEsol": 0.71, "LDA": 0.7, "methods_agree_on_the_sign": "yes"}, "the wurtzite phase's e33, in C/m²": {"r²SCAN+rVV10": 0.76, "r²SCAN": 0.75, "PBEsol": 0.77, "LDA": 0.77, "methods_agree_on_the_sign": "yes"}, "the wurtzite phase's d33 with its plane clamped, in pm/V": {"r²SCAN+rVV10": 3.49, "r²SCAN": 3.4, "PBEsol": 4.09, "LDA": 4.0, "methods_agree_on_the_sign": "yes"}, "the wurtzite phase's thickness coupling kt², in %": {"r²SCAN+rVV10": 8.9, "r²SCAN": 8.6, "PBEsol": 9.8, "LDA": 10.0, "methods_agree_on_the_sign": "yes"}, "the wurtzite phase's C33, in GPa": {"r²SCAN+rVV10": -89, "r²SCAN": -86, "PBEsol": -89, "LDA": -95, "methods_agree_on_the_sign": "yes"}}, "r²SCAN+rVV10_structure_of_the_wurtzite_phase": {"cell_A": [[9.459, 0.0, 0.0], [0.0, 10.923, 0.0], [0.0, 0.0, 9.631]], "fractional_positions": {"Al": "0.0009 0.9977 0.0001; 0.1685 0.2501 0.9996; 0.9995 0.1671 0.2492; 0.1735 0.4177 0.2552; 0.0044 0.0011 0.4995; 0.1720 0.2470 0.4999; 0.9998 0.1660 0.7509; 0.1721 0.4154 0.7421; 0.0016 0.4993 0.9996; 0.1694 0.7503 0.9990; 0.9974 0.6661 0.2494; 0.1730 0.9177 0.2556; 0.0057 0.5022 0.5004; 0.1734 0.7464 0.5003; 0.9988 0.6669 0.7506; 0.1694 0.9163 0.7426; 0.3341 0.9994 0.9979; 0.4986 0.2535 0.9930; 0.3365 0.1629 0.2536; 0.4956 0.4235 0.2526; 0.4944 0.2546 0.5044; 0.3351 0.1699 0.7445; 0.3341 0.4996 0.9917; 0.5025 0.7482 0.0040; 0.3377 0.6591 0.2546; 0.4986 0.9156 0.2549; 0.4958 0.7476 0.4936; 0.3388 0.6614 0.7430; 0.4990 0.9160 0.7433; 0.6645 0.0001 0.9995; 0.8326 0.2515 0.0008; 0.6644 0.1703 0.2496; 0.8308 0.4234 0.2510; 0.6600 0.0040 0.5000; 0.8332 0.2525 0.4999; 0.6653 0.1725 0.7502; 0.8279 0.4172 0.7492; 0.6629 0.5039 0.9989; 0.8275 0.7473 0.0046; 0.8280 0.9137 0.2509; 0.6557 0.5009 0.4983; 0.8309 0.7493 0.4939; 0.6615 0.6630 0.7487; 0.8308 0.9152 0.7486", "B": "0.3355 0.9992 0.5090; 0.5016 0.4167 0.7511; 0.3422 0.4938 0.5113; 0.6642 0.6667 0.2591", "N": "0.0003 0.9960 0.1985; 0.1697 0.2496 0.1985; 0.0008 0.1690 0.4450; 0.1878 0.4222 0.4550; 0.9991 0.9986 0.6951; 0.1660 0.2482 0.6943; 0.9998 0.1663 0.9481; 0.1675 0.4163 0.9395; 0.0035 0.4986 0.1979; 0.1707 0.7499 0.1985; 0.0022 0.6695 0.4445; 0.1873 0.9231 0.4539; 0.9995 0.5001 0.6958; 0.1688 0.7465 0.6953; 0.9987 0.6680 0.9489; 0.1685 0.9168 0.9403; 0.3359 0.9986 0.1913; 0.4992 0.2563 0.1928; 0.3362 0.1486 0.4529; 0.4786 0.4238 0.4475; 0.3356 0.0022 0.6758; 0.5003 0.2698 0.7008; 0.3339 0.1654 0.9408; 0.4991 0.4190 0.9209; 0.3336 0.4992 0.1856; 0.5158 0.7417 0.2056; 0.3346 0.6448 0.4530; 0.4805 0.9238 0.4520; 0.3515 0.4902 0.6819; 0.5015 0.7494 0.6885; 0.3357 0.6664 0.9412; 0.4990 0.9147 0.9419; 0.6637 0.0015 0.1976; 0.8319 0.2539 0.1970; 0.6626 0.1723 0.4467; 0.8314 0.4208 0.4476; 0.6647 0.0040 0.6955; 0.8341 0.2508 0.6960; 0.6660 0.1677 0.9460; 0.8308 0.4189 0.9469; 0.6626 0.5178 0.2007; 0.8139 0.7403 0.2031; 0.6640 0.6671 0.4261; 0.8311 0.9187 0.4465; 0.6474 0.4916 0.6965; 0.8291 0.7463 0.6911; 0.6649 0.6670 0.9413; 0.8320 0.9147 0.9471"}}, "run_times": ["one phase's search with PET-MAD, and its r²SCAN+rVV10 relaxations in our DFT code (96 atoms): 126 s on 4 vCPUs (AMD EPYC).", "one phase's search with PET-MAD, and its r²SCAN+rVV10 relaxations in our DFT code (96 atoms): 102 s on 8 vCPUs (AMD EPYC).", "one phase's r²SCAN+rVV10 relaxations in our DFT code as a clamped film, with starts and steps from PET-MAD (96 atoms): 183 s on 4 vCPUs (AMD EPYC).", "r²SCAN+rVV10 relaxations and responses to fields and strains, for 1 phase, in our DFT code (96 atoms): 756 s on 8 vCPUs (AMD EPYC).", "the phases relaxed again in r²SCAN, in our DFT code, with steps from PET-MAD (96 atoms): 78 s on 4 vCPUs (AMD EPYC).", "r²SCAN relaxations and responses to fields and strains, for 1 phase, in our DFT code (96 atoms): 590 s on 8 vCPUs (AMD EPYC).", "the phases relaxed again in PBEsol, in our DFT code, with steps from PET-MAD (96 atoms): 60 s on 4 vCPUs (AMD EPYC).", "PBEsol relaxations and responses to fields and strains, for 1 phase, in our DFT code (96 atoms): 432 s on 8 vCPUs (AMD EPYC).", "the phases relaxed again in LDA, in our DFT code, with steps from PET-MAD (96 atoms): 46 s on 4 vCPUs (AMD EPYC).", "LDA relaxations and responses to fields and strains, for 1 phase, in our DFT code (96 atoms): 393 s on 8 vCPUs (AMD EPYC).", "HSE06 single points in our DFT code, with a search for lower electronic states (96 atoms): 14 s on one H200."]}